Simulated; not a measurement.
{"formula": "AuSn5", "space_group": "Cmmm", "property": "Bader charges", "method": {"name": "r²SCAN, with Bader's analysis of the density", "program": "our DFT code", "known_error": "In our tests on over 100 crystals, our DFT code's and VASP's mean charges of an element differed by 0.01 e in the median, and by about 0.3 e at most, in perchlorates, where our DFT code's match a calculation with all the electrons."}, "notes": ["Sites are numbered by element in the order of the structure's list, and are given only where an element's atoms differ by 0.05 e or more.", "A Bader charge is not an oxidation state: in a salt it's usually smaller, and in an alloy it also counts how the atoms share the space.", "Our own script averages the atoms' charges, and gives any maximum of the density on a bond between two like atoms of a non-metal or metalloid to those atoms.", "Electrons between the atoms, as in an electride, count as an atom's unless the density has a maximum there.", "The values leave out spin–orbit coupling.", "The remaining notes are on the crystal's structure and ground state.", "r²SCAN puts grey tin, the reference for Sn, about 0.1 eV per atom too far below white tin, the metal (against the real difference in Mehl et al., arXiv:2010.07168). So a metal's formation energy can be about 0.1 eV too high for each Sn atom, as our fit to measured intermetallics also finds, with a wide scatter. That changes its energy above the hull only where elemental Sn is a competing phase."], "caution": "The crystal's structure or ground state is in some doubt; see the notes after the results.", "structure": {"cell": {"a": 4.821, "b": 16.087, "c": 3.979}, "sites": [["Au", "2a", 0, 0, 0], ["Sn", "2c", 0.5, 0, 0.5], ["Sn", "4i", 0, 0.3154, 0], ["Sn", "4j", 0, 0.1353, 0.5]], "relaxed_in": "r²SCAN", "starting_structure": "a calculated one from the Alexandria database"}, "values": {"mean_charges_e": {"Au": -0.77, "Sn": 0.15}, "charges_of_unlike_sites_e": {"Sn1": 0.32, "Sn2": 0.06, "Sn3": 0.17}, "mean_basin_volumes_Å3": {"Au": 25.2, "Sn": 25.8}}, "ground_state": {"method": "r²SCAN", "program": "our DFT code", "energy_above_hull_meV_per_atom": 229, "magnetic_order": "none"}, "notes_on_the_results": {"notes": ["The remaining notes are on the crystal's structure and ground state.", "Started from a learned potential's guess instead, DFT relaxes the crystal into another form, with space group Cmmm and 25.46 Å³ per atom, which is 7 meV per atom lower, and which the energy above the hull doesn't count."]}, "run_times": {"this_property": ["Our DFT code, r²SCAN single point with Bader charges (6 atoms, 576 k-points): 40 s on 4 vCPUs (Intel Xeon)."]}}